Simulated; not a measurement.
{"formula": "BaLa4Se5", "space_group": "C2/m", "property": "band gap", "method": {"name": "HSE06, without phonons or spin–orbit coupling", "program": "dft", "known_error": "In our tests HSE06 closed several narrow gaps, of up to 0.3 eV, and an optical one of 0.75 eV. A zero can also be false where the real crystal has a lower symmetry."}, "notes": ["The calculation keeps the crystal's symmetry, so it could miss a gap that needs orbitals or charges to order, or atoms to pair."], "structure": {"cell": {"a": 14.492, "b": 4.352, "c": 10.692, "beta": 119.53}, "sites": [["Ba", "2a", 0, 0, 0], ["La", "4i", 0.1996, 0, 0.7899], ["La", "4i", 0.4037, 0, 0.5992], ["Se", "2c", 0, 0, 0.5], ["Se", "4i", 0.202, 0, 0.3101], ["Se", "4i", 0.3902, 0, 0.1031]], "relaxed_in": "r²SCAN+rVV10", "starting_structure": "a calculated one from the Alexandria database"}, "values": {"band_gap_eV": 0.0}, "ground_state": {"method": "r²SCAN+rVV10", "program": "dft", "energy_above_hull_meV_per_atom": 27, "band_gap_eV": 0.0, "magnetic_order": "none"}, "run_times": {"this_property": ["HSE06 single point with band energies (10 atoms, 54 k-points, bands at 11 k-points): 34 s on 16 vCPUs (AMD EPYC)."]}}